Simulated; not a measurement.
{"formula": "Sr2CrNpS6", "space_group": "P2_1/c", "property": "relaxed structure and formation energy", "method": {"name": "r²SCAN", "program": "dft", "known_error": "On compounds of Pa to Cm in our tests, with or without rVV10, it missed over 50 measured formation enthalpies by 0.07 to 0.08 eV per atom and 147 volumes by 2.2% on average."}, "notes": ["A learned potential took the relaxation's first steps, and DFT finished it. No distortion of lower symmetry was looked for, except any that an order of spins or orbitals brings, so the crystal may be unstable against one.", "The values with spin–orbit coupling rest on a further run, with no atom moved and the spins started along c. All the others leave it out. With Pa to Cm we haven't tested the coupling's effect on the formation energy against measurement, and it can differ much between functionals and between programs.", "The hull is built from a list of measured and predicted phases of these elements, in the same method. Most of those were relaxed by a learned potential and then loosely by DFT, which in a few left the potential's cell as it was.", "In our tests the cohesive energies of 22 transition metals missed by 0.4 eV per atom on average, and a compound carries its elements' errors in proportion.", "In our tests the cohesive energies of Th to Cm missed by up to 1 eV per atom.", "A label such as S1 counts that element's sites, in the structure's order.", "Our list of phases has no other structure of this formula, so none was compared.", "A partly filled 5f shell has several states in r²SCAN, and a calculation can end in one that is up to 0.1 eV per atom above the lowest, with another gap and another ranking of the magnetic orders.", "The moments on neptunium are the spins alone, without the orbital moment, which opposes the spin and is usually as large or larger. The real moments on neptunium, and their order, may be quite different, or they may vanish.", "Neptunium has no stable isotope, so this crystal is radioactive.", "r²SCAN can choose the wrong magnetic order, or give one to a crystal that really has none."], "values": {"formation_energy_eV_per_atom": -1.75, "energy_above_hull_meV_per_atom": 73, "cohesive_energy_eV_per_atom": 4.67, "band_gap_eV": 0.44, "gap_is_direct": false, "least_direct_gap_eV": 0.61, "density_g_per_cm3": 4.76, "volume_Å3_per_atom": 22.93, "magnetic_order": "ferromagnetic", "kind_of_order_is_decided_in_this_method": true, "net_moment_μB_per_formula_unit": 5.0, "formation_energy_with_spin_orbit_eV_per_atom": -1.757, "band_gap_with_spin_orbit_eV": 0.35, "dimensions_of_bonding": 3, "is_polar": false, "nearest_neighbours_Å": {"Cr–S": 2.41, "Np–S": 2.58, "Sr–S": 2.98}, "neighbours": {"Sr": "8 S at 2.98 to 3.41 Å [1 more S at 3.86 Å]", "Cr": "6 S (2 at 2.41, 2 at 2.43 and 2 at 2.44 Å) [CrS₆ octahedron]", "Np": "6 S (2 at 2.58, 2 at 2.61 and 2 at 2.62 Å) [NpS₆ octahedron]", "S1": "1 Cr at 2.44 Å, 1 Np at 2.61 Å and 3 Sr (1 at 3.02, 1 at 3.18 and 1 at 3.27 Å)", "S2": "1 Cr at 2.43 Å, 1 Np at 2.62 Å and 3 Sr (1 at 3.00, 1 at 3.15 and 1 at 3.41 Å)", "S3": "1 Cr at 2.41 Å, 1 Np at 2.58 Å and 2 Sr at 2.98 and 3.01 Å"}, "shortest_distances_of_other_pairs_Å": {"Sr–Cr": 3.84, "Sr–Np": 3.88}, "lowest_mixture_of_other_formulas": [{"formula": "SrS", "space_group": "Fm-3m", "share_of_atoms": 0.35, "formation_energy_eV_per_atom": -2.464, "structure_is_from": "the Materials Project"}, {"formula": "Cr2S3", "space_group": "R-3", "share_of_atoms": 0.25, "formation_energy_eV_per_atom": -1.044, "structure_is_from": "the Materials Project"}, {"formula": "NpS3", "space_group": "P2_1/m", "share_of_atoms": 0.2, "formation_energy_eV_per_atom": -1.451, "structure_is_by_analogy": true}, {"formula": "SrNp2S5", "space_group": "P2_1/c", "share_of_atoms": 0.2, "formation_energy_eV_per_atom": -2.049, "structure_is_by_analogy": true}], "energy_above_that_mixture_meV_per_atom": 73}, "structure": {"cell": {"a": 6.726, "b": 7.047, "c": 11.696, "beta": 124.19}, "sites": [["Sr", "4e", 0.2239, 0.0733, 0.7465], ["Cr", "2a", 0, 0, 0], ["Np", "2d", 0.5, 0, 0.5], ["S", "4e", 0.1434, 0.2092, 0.4557], ["S", "4e", 0.2471, 0.6926, 0.4543], ["S", "4e", 0.3291, 0.0126, 0.2401]], "relaxed_in": "r²SCAN", "before_relaxation": {"source": "a calculated one from the Alexandria database", "space_group": "P2_1/c", "cell": {"a": 6.742, "b": 7.026, "c": 11.716, "beta": 124.27}, "sites": [["Sr", "4e", 0.225, 0.0714, 0.7464], ["Cr", "2a", 0, 0, 0], ["Np", "2d", 0.5, 0, 0.5], ["S", "4e", 0.1465, 0.2105, 0.4567], ["S", "4e", 0.2473, 0.6934, 0.456], ["S", "4e", 0.3254, 0.011, 0.2398]]}}, "notes_on_the_results": {"notes": ["Through its 8 S, Sr shares faces with 1 Cr and 1 Np, edges with 4 Sr, 2 Cr and 2 Np, and corners with 6 Sr, 1 Cr and 1 Np. Through its 6 S, Cr shares faces with 2 Sr, edges with 4 Sr, and corners with 2 Sr and 6 Np. Through its 6 S, Np shares faces with 2 Sr, edges with 4 Sr, and corners with 2 Sr and 6 Cr.", "The formation energy is relative to fcc Sr (ferromagnetic in r²SCAN, unlike the real metal; the moments lower that metal by about 8 meV per Sr atom), antiferromagnetic bcc Cr, α-Np and orthorhombic S₈.", "The band gap is indirect, from Γ to a point near k = (0.29, 0.3, 0.15). Both edges of the gap belong to the majority spin. The least direct gap within one spin lies at a point near k = (0.28, 0.3, 0.2). r²SCAN puts the filled 5f levels of neptunium too high and the empty ones too low, so the real gap may be much wider than r²SCAN's. Here k is in the reciprocal axes of the conventional cell.", "Spin–orbit coupling changes the gap by at most a third, and on average narrows the direct gaps by under a third of the least one, so the bands are taken not to be inverted by it."]}, "run_times": {"relaxation_and_ground_state": ["The learned potential PET-OMat, first guess at the structure, which DFT may not use (20 atoms): 10 s on 4 vCPUs (Intel Xeon).", "r²SCAN single point, 2 runs (20 atoms): 89 s (48 k-points, light settings) and 1.8 min (24 k-points, spin-polarised) on 4 vCPUs (Intel Xeon).", "r²SCAN single point, 26 runs (spin-polarised): from 17 s (20 atoms, 54 k-points, light settings) to 7.9 min (40 atoms, 50 k-points) on 16 vCPUs, summing to 44 min.", "r²SCAN relaxation, 3 runs (spin-polarised): from 2.6 min (20 atoms, 48 k-points, 4 steps) to 7.9 min (40 atoms, 24 k-points, 5 steps) on 16 vCPUs (Intel Xeon), summing to 13 min.", "r²SCAN single point with band energies, 3 runs (20 atoms, spin-polarised): from 47 s (36 k-points, bands at 21 k-points) to 2.2 min (100 k-points, bands at 105 k-points) on 16 vCPUs (Intel Xeon), summing to 4.5 min.", "r²SCAN+SOC single point with band energies, 2 runs (20 atoms, 36 k-points): 6.0 min (bands at 21 k-points) and 50 min (with a search for the band edges over many further k-points) on 16 vCPUs (Intel Xeon).", "Together these used 32 vCPU-hours."]}}